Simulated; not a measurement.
{"formula": "Zr4NiRu3", "space_group": "Pmmm", "property": "electric field gradients and quadrupole couplings", "method": {"name": "r²SCAN", "program": "our DFT code", "known_error": "In our tests on 74 crystals, none a known magnet or with a U, 83 quadrupole couplings lay typically 10% from the measured ones, but small ones can be far off, and in four salts with nearly degenerate d orbitals Fe's Mössbauer splittings were mostly 1.6 to 3 times too large."}, "notes": ["The gradients are for atoms at rest. Vzz is the tensor's principal value of largest size. A coupling is the size of eQVzz/h, for the isotope's tabulated quadrupole moment Q (Stone, IAEA, INDC(NDS)-0833, 2021). A site's number counts its element's sites in the structure's order.", "The gradient at Ni is less sure than the known error says. In our repeats of gradients over 0.3 × 10²¹ V/m² that passed our other checks, our DFT code's and VASP's sizes differed by over a quarter at 17 of 48 sites of Ni and 12 of 44 of Ir, against 4% of all others.", "The gradients are those of the magnetic state, whose order, uneven filling of the orbitals or slight distortion can give a site a gradient or an asymmetry that the structure's symmetry forbids. Where it makes a site's atoms differ, the largest is given. An NQR line leaves out the hyperfine field of that order, which would split it.", "The remaining notes are on the crystal's structure and ground state.", "r²SCAN can give a metal moments that are too large, or that the real one lacks, and can choose the wrong order."], "caution": "Some of these results are doubtful; see the notes after them.", "structure": {"cell": {"a": 3.251, "b": 4.592, "c": 9.183}, "sites": [["Zr", "1a", 0, 0, 0], ["Zr", "1c", 0, 0, 0.5], ["Zr", "2r", 0, 0.5, 0.2474], ["Ni", "1f", 0.5, 0.5, 0], ["Ru", "1h", 0.5, 0.5, 0.5], ["Ru", "2s", 0.5, 0, 0.2491]], "relaxed_in": "r²SCAN", "starting_structure": "a calculated one from the Alexandria database"}, "values": {"sites": {"Zr1": {"Vzz_1e21_V_per_m2": 3.72, "asymmetry": 0.6, "isotope": "91Zr", "quadrupole_coupling_size_MHz": 15.8, "highest_NQR_line_MHz": 4.47}, "Zr2": {"Vzz_1e21_V_per_m2": null}, "Zr3": {"Vzz_1e21_V_per_m2": 1.79, "asymmetry": 0.83, "isotope": "91Zr", "quadrupole_coupling_size_MHz": 7.62, "highest_NQR_line_MHz": 2.07}, "Ni": {"Vzz_1e21_V_per_m2": -2.64, "asymmetry": 0.08, "Vzz_axis": "along a", "isotope": "61Ni", "quadrupole_coupling_size_MHz": 10.3, "highest_NQR_line_MHz": 5.17}, "Ru1": {"Vzz_1e21_V_per_m2": null}, "Ru2": {"Vzz_1e21_V_per_m2": null}}}, "ground_state": {"method": "r²SCAN", "program": "our DFT code", "energy_above_hull_meV_per_atom": 50, "magnetic_order": "antiferromagnetic"}, "notes_on_the_results": {"notes": ["In 10²¹ V/m², Vzz comes out as +0.41 (asymmetry 0.44) at Zr2, +0.78 (asymmetry 0.60) at Ru1 and −0.33 (asymmetry 0.26) at Ru2. That isn't given as a value, since it changes much with the k-points.", "By Löwdin's projections, Ni's d orbitals hold 8.76 electrons, and dxy + dx²−y² − (dxz + dyz)/2 − dz² is −0.05, with z along the axis of Vzz. These counts move charge from anions to cations, so they compare only between sites with like neighbours, and to about 0.03 electron. A positive imbalance makes Vzz more positive, but uneven p orbitals, which aren't counted, often outweigh it.", "At Zr1 and Zr3, a coarser mesh of k-points may change the gradient by up to a quarter, or by 0.04 × 10²¹ V/m² where it is small.", "Where the asymmetry is near 1, Vzz's sign and axis say little."]}, "run_times": {"this_property": ["Our DFT code, r²SCAN single point with electric field gradients, 2 runs (16 atoms, spin-polarised): 86 s (320 k-points) and 2.0 min (720 k-points) on 16 vCPUs (AMD EPYC).", "Our DFT code, r²SCAN single point (16 atoms, 320 k-points, spin-polarised): 1.8 min on 16 vCPUs (AMD EPYC).", "Together these used 85 vCPU-minutes."]}}